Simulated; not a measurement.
{"formula": "Ce2N2Se", "space_group": "P-3m1", "property": "elastic stiffness", "method": {"name": "r²SCAN, from the stresses under strains of about 1% with the atoms relaxed, at 0 K", "program": "dft", "known_error": "In our tests of r²SCAN on semiconductors and insulators without moments, the bulk modulus was typically 6% from the measured one (167 crystals), and the shear modulus 4%, mostly too high (57)."}, "notes": ["The constants are the independent ones, in Voigt's notation, with x along a and y in the plane of a and b.", "The first three moduli are a polycrystal's, as Hill's means of Reuss's and Voigt's bounds, and they give the sound speeds and the Debye temperature. The hydrostatic bulk modulus is a single crystal's, in the limit of zero pressure. The minimum conductivity is Cahill's estimate of what vibrations alone would carry in the same solid fully disordered, at high temperature, and isn't the crystal's.", "An elastically stable crystal can still have unstable vibrations.", "The remaining notes are on the crystal's structure and ground state.", "The gap in r²SCAN is typically 20 to 30% too narrow, by our tests."], "structure": {"cell": {"a": 3.929, "c": 6.984}, "sites": [["Ce", "2d", "1/3", "2/3", 0.2972], ["N", "2d", "1/3", "2/3", 0.6239], ["Se", "1a", 0, 0, 0]], "relaxed_in": "r²SCAN", "starting_structure": "a calculated one from the Materials Project"}, "values": {"bulk_modulus_GPa": 113, "shear_modulus_GPa": 58.5, "young_modulus_GPa": 150, "poisson_ratio": 0.28, "elastically_stable": true, "elastic_constants_GPa": {"C11": 185, "C12": 85.8, "C13": 71.8, "C33": 187, "C44": 69.5, "C14": -6.8}, "density_g_per_cm3": 6.89, "hydrostatic_bulk_modulus_GPa": 113, "bulk_modulus_bounds_GPa": [113, 113], "shear_modulus_bounds_GPa": [57.5, 59.5], "universal_anisotropy_index": 0.17, "bulk_over_shear_modulus": 1.93, "young_moduli_along_x_y_z_GPa": [134, 134, 149], "linear_compressibilities_along_x_y_z_per_TPa": [2.86, 2.86, 3.15], "longitudinal_sound_speed_km_per_s": 5.26, "transverse_sound_speed_km_per_s": 2.92, "mean_sound_speed_km_per_s": 3.25, "debye_temperature_K": 364, "minimum_lattice_thermal_conductivity_W_per_m_K": 0.88}, "ground_state": {"method": "r²SCAN", "program": "dft", "energy_above_hull_meV_per_atom": 0, "magnetic_order": "none"}, "run_times": {"this_property": ["r²SCAN relaxation in a fixed cell for the elastic constants, 4 runs (5 atoms, 243 k-points, 5 steps): 41 to 43 s each on 4 vCPUs (AMD EPYC), summing to 2.8 min."]}}